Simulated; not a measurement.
{"material": "amorphous As₄₀Te₄₂Se₁₈", "nominal_atomic_percent": {"As": 40.0, "Se": 18.0, "Te": 42.0}, "how_its_cells_were_made": "A learned potential (a NEP) cooled 6 melts of about 100 atoms (starting temperature 1200 K) at 0.7 K/ps, under 0.3 GPa, and another, PET-MAD, annealed them. VASP, in r²SCAN+rVV10 without spin, then relaxed each glass's atoms and volume at 0 K. The melts were cooled under a load, which was chosen to bring six trial glasses near their measured densities. So fast a quench leaves more disorder than a real glass has, and the composition may really crystallise or unmix.", "cell": "Number 1 of 6. One cell's values scatter about the glass's.", "atoms_in_the_cell": {"As": 40, "Se": 18, "Te": 42}, "structure": {"method": "A learned potential's quench, last relaxed in r²SCAN+rVV10 by our DFT code.", "cubic_cell_side_angstrom": 14.706, "positions_angstrom": {"As": [[10.15, 3.02, 11.11], [0.6, 2.2, 12.58], [9.93, 8.23, 12.88], [0.83, 12.12, 0.53], [9.8, 3.91, 8.78], [2.42, 5.19, 3.91], [2.34, 10.84, 7.91], [4.71, 11.57, 7.72], [10.52, 13.62, 7.63], [12.89, 1.67, 12.76], [2.03, 9.8, 5.66], [8.09, 6.96, 4.36], [5.27, 10.06, 10.86], [8.79, 11.17, 9.89], [13.8, 7.97, 13.39], [13.99, 6.66, 5.73], [7.58, 5.44, 13.28], [1.33, 5.39, 6.21], [6.83, 4.66, 11.0], [6.5, 12.57, 0.86], [6.73, 4.0, 2.7], [14.36, 13.82, 7.7], [5.06, 6.31, 6.53], [1.91, 13.11, 6.98], [5.73, 2.5, 14.56], [12.84, 6.72, 11.48], [11.67, 8.06, 14.66], [2.99, 12.63, 1.69], [5.17, 6.47, 10.7], [3.04, 10.16, 2.36], [6.33, 9.34, 1.68], [11.92, 13.66, 10.45], [8.89, 4.0, 1.35], [10.94, 13.42, 4.12], [14.13, 0.85, 1.59], [8.1, 3.12, 13.92], [4.76, 3.82, 6.3], [9.08, 10.35, 3.01], [10.56, 6.67, 4.49], [0.44, 0.55, 9.58]], "Se": [[6.31, 8.19, 11.98], [8.71, 12.68, 3.52], [10.32, 12.21, 11.52], [6.91, 11.78, 11.27], [9.93, 5.82, 12.91], [5.0, 11.5, 5.34], [11.25, 8.49, 10.9], [8.33, 12.77, 8.12], [7.48, 10.56, 14.66], [1.32, 6.69, 2.32], [5.18, 4.56, 0.92], [13.14, 13.96, 12.55], [13.79, 13.2, 1.87], [6.44, 1.58, 2.69], [11.48, 12.09, 6.02], [12.48, 2.48, 10.54], [8.96, 1.0, 10.81], [0.7, 10.01, 1.73]], "Te": [[0.68, 1.28, 3.88], [12.1, 10.57, 0.54], [7.63, 14.31, 13.96], [4.43, 6.84, 4.06], [5.97, 13.83, 5.05], [3.83, 1.64, 2.78], [8.02, 7.3, 1.7], [4.32, 12.81, 14.11], [10.63, 7.88, 6.91], [14.63, 7.5, 9.71], [13.37, 3.28, 4.63], [12.6, 6.04, 7.89], [0.97, 2.59, 7.97], [4.85, 0.74, 8.78], [1.53, 0.94, 14.7], [13.51, 11.87, 9.23], [7.37, 3.54, 5.94], [8.34, 5.99, 9.34], [9.81, 0.57, 5.71], [0.3, 4.67, 13.4], [2.81, 14.29, 10.26], [13.07, 4.08, 0.65], [2.81, 6.99, 7.66], [10.4, 4.14, 4.99], [13.61, 10.3, 12.2], [3.75, 0.81, 5.41], [8.27, 9.4, 5.35], [10.02, 1.78, 2.29], [4.21, 2.87, 12.41], [4.12, 8.72, 0.42], [1.63, 10.78, 12.51], [8.12, 1.94, 8.33], [1.09, 12.12, 4.69], [12.97, 2.22, 7.14], [5.95, 9.34, 8.41], [14.24, 9.23, 6.16], [10.17, 0.05, 0.13], [4.21, 3.45, 8.86], [2.2, 8.33, 11.3], [13.54, 6.23, 2.31], [3.39, 5.54, 12.48], [11.66, 10.09, 3.26]]}}, "density": {"method": "The volume that VASP's r²SCAN+rVV10 gave after the learned potential's quench.", "known_error": "It was about 4% under the measured density in 32 chalcogenide glasses and films.", "g_per_cm3": 5.11}, "thermal_conductivity": {"method": "Calculated by the harmonic theory of Allen and Feldman, in r²SCAN+rVV10 without spin, by our plane-wave PAW DFT code. That relaxed the cell's atoms again at its volume, to 0.003 eV/Å, and found its force constants by perturbation theory, at 300 eV and Γ. They were interpolated to 4×4×4 wavevectors. The long-ranged forces of the Born charges are left out in this cell, where the filled and empty levels at that k-point, which may be a defect's, lie within 0.5 eV, and the levels there are smeared by 0.05 eV. A mode's diffusivity sums its couplings to the others by the heat flux, and we gave that sum's delta function a Gaussian's standard deviation of 0.32 meV, which is four spacings of the lower half of the modes. The modes have Bose–Einstein statistics, and the structure is frozen at every temperature. Anharmonicity, the long free paths of sound waves, any electrons' heat and a film's interfaces are left out.", "known_error": "It usually reads low, and it failed its check on changes. For about 35 chalcogenide glasses and films at room temperature, it gave a median of about 0.75 of the measured value, and 0.6 to 1.15 for eight in ten. Most bulk selenides read about 0.7, as did Ge₂Sb₂Te₅, the best-measured film, while one laboratory's films and two Te-rich glasses mostly read high. It followed the changes among bulk Ge–Ga–Se glasses, but among like tellurides it did worse than assuming none. Other temperatures are unchecked, and many such glasses soften or crystallise below 600 K.", "at_300_k_w_per_m_k": 0.129, "along_x_y_and_z_at_300_k_w_per_m_k": [0.143, 0.12, 0.123], "by_temperature_w_per_m_k": {"100 K": 0.121, "150 K": 0.126, "200 K": 0.127, "250 K": 0.128, "300 K": 0.129, "400 K": 0.129, "500 K": 0.129, "600 K": 0.13}}, "run_times": ["r²SCAN+rVV10 relaxation, perturbation theory and Allen–Feldman sums in our DFT code (100 atoms): 1,039 s on 16 vCPUs (AMD EPYC)."]}